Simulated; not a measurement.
{"formula": "Ba2Tb2Cu2Ti2O11", "space_group": "P4/mmm", "property": "infrared spectrum", "method": {"name": "r²SCAN, from the harmonic vibrations at Γ and the Born charges, with those charges from Berry phases, and with the electronic permittivity in PBEsol+U (U = 7 eV on Cu)", "program": "our DFT code", "known_error": "In our tests of r²SCAN on 200 measured infrared and Raman lines of 41 crystals, half of the frequencies were within 1.6% and nine in ten within 7%, soft ones worst, but no intensity was compared with a measurement; none of those tests used our PAW files with 4f in the core or was on a magnet."}, "notes": ["Only a few kinds of bond are examined in naming a mode's motion, so it may also stretch others.", "The lines are at their harmonic, transverse frequencies, and a negative one is imaginary. Stability away from Γ wasn't calculated. Intensities are areas, averaged over directions and for a mole of the formula as it's written. A relative one has the largest as 100, and is null where symmetry forbids the line. Brackets give the direction of the field that is absorbed. Only the main shares of the kinetic energy are given.", "The remaining notes are on the crystal's structure and ground state.", "Tb is calculated as trivalent, with its 4f electrons held in the core, so their moment and levels are left out. Its PAW file is pslibrary's, regenerated with an added f projector that was set by agreement with VASP.", "Tb's filled 4f level can really lie above the anions' bands, and narrow the gap greatly.", "r²SCAN can choose the wrong magnetic order, or give one to a crystal that really has none."], "caution": "Some of these results are doubtful; see the notes after them.", "values": {"infrared_active_lines": 18, "strongest_line_cm-1": null, "as_calculated_for_the_unstable_structure": {"strongest_line_cm-1": null, "its_intensity_km_per_mol": null, "total_intensity_km_per_mol": 23630, "highest_polar_longitudinal_frequency_cm-1": 790, "lines": [{"frequency_cm-1": -125, "symmetry": "Eu (⊥ c)", "relative_intensity": 100, "raman_active": false, "kinetic_energy": "O 55%, Tb 44%"}, {"frequency_cm-1": 58, "symmetry": "Eu (⊥ c)", "relative_intensity": 3, "raman_active": false, "kinetic_energy": "Tb 53%, O 24%"}, {"frequency_cm-1": 64, "symmetry": "Eg", "relative_intensity": null, "raman_active": true, "kinetic_energy": "Ba 81%"}, {"frequency_cm-1": 72, "symmetry": "A2u (∥ c)", "relative_intensity": 6, "raman_active": false, "kinetic_energy": "Tb 39%, O 26%, Cu 18%"}, {"frequency_cm-1": 88, "symmetry": "Eu (⊥ c)", "relative_intensity": 18, "raman_active": false, "kinetic_energy": "Ba 60%, Tb 20%, O 19%"}, {"frequency_cm-1": 113, "symmetry": "A2u (∥ c)", "relative_intensity": 12, "raman_active": false, "kinetic_energy": "Ba 53%, Cu 23%, O 18%"}, {"frequency_cm-1": 120, "symmetry": "A1g", "relative_intensity": null, "raman_active": true, "kinetic_energy": "Ba 90%"}, {"frequency_cm-1": 131, "symmetry": "Eg", "relative_intensity": null, "raman_active": true, "kinetic_energy": "O 52%, Ti 39%"}, {"frequency_cm-1": 133, "symmetry": "A1g", "relative_intensity": null, "raman_active": true, "kinetic_energy": "Cu 94%"}, {"frequency_cm-1": 139, "symmetry": "Eg", "relative_intensity": null, "raman_active": true, "kinetic_energy": "Cu 64%, O 25%"}, {"frequency_cm-1": 153, "symmetry": "A2u (∥ c)", "relative_intensity": 7, "raman_active": false, "kinetic_energy": "Tb 56%, O 17%"}, {"frequency_cm-1": 153, "symmetry": "Eu (⊥ c)", "relative_intensity": 20, "raman_active": false, "kinetic_energy": "Cu 43%, Tb 36%, O 16%"}, {"frequency_cm-1": 165, "symmetry": "Eu (⊥ c)", "relative_intensity": 36, "raman_active": false, "kinetic_energy": "O 50%, Ti 35%"}, {"frequency_cm-1": 176, "symmetry": "A2u (∥ c)", "relative_intensity": 0, "raman_active": false, "kinetic_energy": "Tb 53%, Cu 34%"}, {"frequency_cm-1": 184, "symmetry": "Eu (⊥ c)", "relative_intensity": 29, "raman_active": false, "kinetic_energy": "O 50%, Ti 43%"}, {"frequency_cm-1": 186, "symmetry": "Eg", "relative_intensity": null, "raman_active": true, "kinetic_energy": "Ti 51%, O 45%", "motion": "stretches Ti–O"}, {"frequency_cm-1": 193, "symmetry": "B2u", "relative_intensity": null, "raman_active": false, "kinetic_energy": "O 100%"}, {"frequency_cm-1": 231, "symmetry": "A1g", "relative_intensity": null, "raman_active": true, "kinetic_energy": "Ti 49%, O 48%"}, {"frequency_cm-1": 233, "symmetry": "B2u", "relative_intensity": null, "raman_active": false, "kinetic_energy": "O 100%"}, {"frequency_cm-1": 271, "symmetry": "Eg", "relative_intensity": null, "raman_active": true, "kinetic_energy": "O 98%"}, {"frequency_cm-1": 281, "symmetry": "B1g", "relative_intensity": null, "raman_active": true, "kinetic_energy": "O 100%"}, {"frequency_cm-1": 292, "symmetry": "Eu (⊥ c)", "relative_intensity": 10, "raman_active": false, "kinetic_energy": "O 98%"}, {"frequency_cm-1": 296, "symmetry": "A2u (∥ c)", "relative_intensity": 48, "raman_active": false, "kinetic_energy": "O 62%, Ti 21%"}, {"frequency_cm-1": 334, "symmetry": "Eu (⊥ c)", "relative_intensity": 32, "raman_active": false, "kinetic_energy": "O 83%, Cu 17%"}, {"frequency_cm-1": 341, "symmetry": "B1g", "relative_intensity": null, "raman_active": true, "kinetic_energy": "O 100%"}, {"frequency_cm-1": 371, "symmetry": "Eg", "relative_intensity": null, "raman_active": true, "kinetic_energy": "O 88%"}, {"frequency_cm-1": 437, "symmetry": "A1g", "relative_intensity": null, "raman_active": true, "kinetic_energy": "O 98%"}, {"frequency_cm-1": 460, "symmetry": "A2u (∥ c)", "relative_intensity": 0, "raman_active": false, "kinetic_energy": "O 83%"}, {"frequency_cm-1": 489, "symmetry": "A1g", "relative_intensity": null, "raman_active": true, "kinetic_energy": "O 79%, Ti 21%"}, {"frequency_cm-1": 567, "symmetry": "Eg", "relative_intensity": null, "raman_active": true, "kinetic_energy": "O 88%", "motion": "stretches Cu–O"}, {"frequency_cm-1": 571, "symmetry": "Eg", "relative_intensity": null, "raman_active": true, "kinetic_energy": "O 99%", "motion": "stretches Ti–O"}, {"frequency_cm-1": 573, "symmetry": "Eu (⊥ c)", "relative_intensity": 35, "raman_active": false, "kinetic_energy": "O 88%", "motion": "stretches Cu–O"}, {"frequency_cm-1": 597, "symmetry": "Eu (⊥ c)", "relative_intensity": 57, "raman_active": false, "kinetic_energy": "O 99%", "motion": "stretches Ti–O"}, {"frequency_cm-1": 618, "symmetry": "A2u (∥ c)", "relative_intensity": 54, "raman_active": false, "kinetic_energy": "O 75%, Ti 24%", "motion": "stretches Ti–O"}, {"frequency_cm-1": 732, "symmetry": "A1g", "relative_intensity": null, "raman_active": true, "kinetic_energy": "O 71%, Ti 29%", "motion": "stretches Ti–O"}, {"frequency_cm-1": 761, "symmetry": "A2u (∥ c)", "relative_intensity": 7, "raman_active": false, "kinetic_energy": "O 98%", "motion": "stretches Ti–O"}]}}, "structure": {"cell": {"a": 3.873, "c": 15.694}, "sites": [["Ba", "2g", 0, 0, 0.2683], ["Tb", "1a", 0, 0, 0], ["Tb", "1b", 0, 0, 0.5], ["Cu", "2h", 0.5, 0.5, 0.3984], ["Ti", "2h", 0.5, 0.5, 0.125], ["O", "1c", 0.5, 0.5, 0], ["O", "2h", 0.5, 0.5, 0.2432], ["O", "4i", 0, 0.5, 0.1103], ["O", "4i", 0, 0.5, 0.4083]], "relaxed_in": "r²SCAN", "starting_structure": "a calculated one from the Materials Project"}, "ground_state": {"method": "r²SCAN", "program": "our DFT code", "energy_above_hull_meV_per_atom": 38, "magnetic_order_without_4f_moments": "antiferromagnetic"}, "notes_on_the_results": {"notes": ["HSE06 gave no electronic permittivity. In HSE06 the crystal doesn't keep its magnetic order. So PBEsol stood in for HSE06, with a U of 7 eV on Cu. In our tests PBEsol+U's value was 8 to 34% above HSE06's in seven magnets, and 81% in one with a narrow gap, so it doesn't compare well with another crystal's in HSE06.", "By symmetry, the optical modes are 6A1g + 2B1g + 8Eg, seen in Raman spectra alone; 8A2u + 10Eu, seen in infrared spectra alone; and 2B2u, seen in neither.", "The mode at 125i cm⁻¹ would give the strongest line if its frequency were real. No line or strength counts as a value, since the structure is unstable.", "The Born charges, as means over directions and each element's atoms, are 2.92 for Ba, 4.00 for Tb, 2.03 for Cu, 6.16 for Ti and −2.75 for O. A line's dipole needn't follow from the mean Born charges, since their principal values run from 1.25 to 2.42 for Cu and from −5.13 to −1.77 for O.", "An imaginary frequency means that in r²SCAN the crystal would distort along that vibration. Moving the atoms along the vibration at 125i cm⁻¹ would lower the space group to Amm2 or Pmm2, or further, depending on how its components are combined.", "The remaining notes are on the crystal's structure and ground state.", "Without a U, the gap in r²SCAN of a compound with moments on an open d shell can be several times too narrow."]}, "run_times": {"this_property": ["Our DFT code, r²SCAN finite-difference Γ-point phonons with their ground state (38 atoms, 50 k-points, spin-polarised): 28 min on 16 vCPUs (AMD EPYC).", "Our DFT code, r²SCAN single point with Berry-phase polarisation, 25 runs (38 atoms, 147 k-points, spin-polarised): 49 s to 4.0 min each on 16 vCPUs (AMD EPYC), summing to 49 min.", "Our DFT code, HSE06 single point (38 atoms, 16 k-points, spin-polarised): 9.6 min on 16 vCPUs (AMD EPYC).", "Our DFT code, PBEsol+U single point, 2 runs (38 atoms, 18 k-points, spin-polarised): 64 to 66 s each on 4 vCPUs (AMD EPYC).", "Our DFT code, PBEsol+U single point (38 atoms, 100 k-points, spin-polarised): 49 s on 16 vCPUs (AMD EPYC).", "Our DFT code, PBEsol+U search for the lowest filling of the orbitals (38 atoms, 9 k-points, spin-polarised, light settings): 34 s on 4 vCPUs (AMD EPYC).", "Our DFT code, PBEsol+U single point with band energies, 5 runs (38 atoms, 100 k-points, spin-polarised): from 43 s (bands at 5 k-points) to 79 s (bands at 41 k-points) on 16 vCPUs (AMD EPYC), summing to 4.9 min.", "Our DFT code, PBEsol+U DFPT permittivity and Born charges with their ground state (38 atoms, 50 k-points, 144-point k-mesh for the field's response in a reduced basis, spin-polarised): 8.9 min on 32 vCPUs (AMD EPYC).", "Together these used 30 vCPU-hours."]}}